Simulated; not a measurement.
{"formula": "K3Ca2BiO6", "space_group": "C2/m", "property": "electric field gradients and quadrupole couplings", "method": {"name": "r²SCAN", "program": "dft", "known_error": "In our tests on 74 crystals, 83 quadrupole couplings of various elements lay typically 10% from the measured ones, and within 25% four times in five, though small ones can be far off."}, "notes": ["The gradients are for atoms at rest. Vzz is the tensor's principal value of largest size. A coupling is the size of eQVzz/h, for the isotope's tabulated quadrupole moment Q (Stone, IAEA, INDC(NDS)-0833, 2021, and for Bi arXiv:2503.19488). A site's number counts its element's sites in the structure's order. The gradients are calculated with harder PAW data than usual, which can change the gradients at elements other than Bi by about a tenth.", "Spin–orbit coupling is left out, which can move the gradients at and beside Bi. In our tests it moved some heavy elements' by next to nothing, and Bi's in Bi₂Se₃ by over half.", "The remaining notes are on the crystal's structure and ground state.", "The gap in r²SCAN is typically 20 to 30% too narrow, by our tests."], "values": {"sites": {"K1": {"Vzz_1e21_V_per_m2": -5.35, "asymmetry": 0.21, "isotope": "39K", "quadrupole_coupling_size_MHz": 7.8, "highest_NQR_line_MHz": 3.93}, "K2": {"Vzz_1e21_V_per_m2": -4.42, "asymmetry": 0.08, "isotope": "39K", "quadrupole_coupling_size_MHz": 6.45, "highest_NQR_line_MHz": 3.23}, "Ca": {"Vzz_1e21_V_per_m2": 3.26, "asymmetry": 0.03, "isotope": "43Ca", "quadrupole_coupling_size_MHz": 3.21, "highest_NQR_line_MHz": 0.688}, "Bi": {"Vzz_1e21_V_per_m2": 6.25, "asymmetry": 0.08, "Vzz_axis": "at 56° to its shortest bond (to O)", "isotope": "209Bi", "quadrupole_coupling_size_MHz": 63.8, "highest_NQR_line_MHz": 10.6}, "O1": {"Vzz_1e21_V_per_m2": 10.0, "asymmetry": 0.03, "isotope": "17O", "quadrupole_coupling_size_MHz": 6.21, "highest_NQR_line_MHz": 1.86}, "O2": {"Vzz_1e21_V_per_m2": 9.94, "asymmetry": 0.03, "isotope": "17O", "quadrupole_coupling_size_MHz": 6.16, "highest_NQR_line_MHz": 1.85}}}, "structure": {"cell": {"a": 5.954, "b": 10.303, "c": 6.474, "beta": 107.94}, "sites": [["K", "2a", 0, 0, 0], ["K", "4g", 0, 0.3289, 0], ["Ca", "4h", 0, 0.1665, 0.5], ["Bi", "2d", 0, 0.5, 0.5], ["O", "4i", 0.2611, 0, 0.6914], ["O", "8j", 0.2158, 0.348, 0.6907]], "relaxed_in": "r²SCAN", "starting_structure": "a calculated one from the Alexandria database"}, "ground_state": {"method": "r²SCAN", "program": "dft", "energy_above_hull_meV_per_atom": 0, "magnetic_order": "none"}, "notes_on_the_results": {"notes": ["By Löwdin's projections, Bi's p orbital along the axis of Vzz holds 0.60 electrons, and the two across it 0.58 each on average. These counts move charge from anions to cations, so they compare only between sites with like neighbours, and to about 0.03 electron. In our tests an imbalance of under 0.2 electron followed the gradient poorly."]}, "run_times": {"this_property": ["r²SCAN single point with electric field gradients (12 atoms, 192 k-points, 800 eV cutoff): 47 s on 4 vCPUs (Intel Xeon).", "r²SCAN single point (12 atoms, 192 k-points): 34 s on 4 vCPUs (Intel Xeon).", "Together these used 5.4 vCPU-minutes."]}}